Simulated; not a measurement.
{"formula": "Ba2CaAs2", "space_group": "P2_1/c", "property": "electronic permittivity and Born charges", "method": {"name": "HSE06 perturbation theory, with the ions held, on the structure from r²SCAN+rVV10", "program": "dft", "known_error": "In our tests of HSE06 on 19 crystals without moments, the electronic permittivity was typically 2% from the measured one, and at worst 35% too low."}, "notes": ["The indices and the reflectance, at normal incidence, hold well below the gap and above the vibrations, and the polarisability is by Clausius and Mossotti's relation. A single permittivity is a mean over directions, and the single index and the reflectance follow from the mean electronic permittivity. The principal indices are listed lowest first, and the birefringence is their spread.", "Tensors have x along a and y in the plane of a and b, and a Born tensor is that of the atom at its site's listed position, with a row for each direction of the field. An element's sites are numbered in the structure's order.", "The structure's stability wasn't tested in HSE06.", "The remaining notes are on the crystal's structure and ground state.", "The gap in r²SCAN+rVV10 is typically 20 to 30% too narrow, by our tests."], "caution": "Some of these results are doubtful; see the notes after them.", "structure": {"cell": {"a": 10.068, "b": 8.456, "c": 8.332, "beta": 97.47}, "sites": [["Ba", "4e", 0.0739, 0.2269, 0.0325], ["Ba", "4e", 0.3236, 0.6628, 0.9488], ["Ca", "4e", 0.376, 0.0947, 0.8499], ["As", "4e", 0.127, 0.563, 0.2397], ["As", "4e", 0.4034, 0.1077, 0.2012]], "relaxed_in": "r²SCAN+rVV10", "starting_structure": "a calculated one from the Alexandria database"}, "values": {"electronic_permittivity": 6.96, "refractive_index": 2.64, "principal_refractive_indices": [2.614, 2.638, 2.659], "birefringence": 0.045, "reflectance_below_the_gap": 0.203, "electronic_polarisability_Å3_per_formula_unit": 27.9, "electronic_permittivity_tensor": [[7.03, 0, -0.09], [0, 6.96, 0], [-0.09, 0, 6.88]], "born_charges_e": [{"site": "Ba1", "mean": 2.31, "tensor": [[2.27, -0.12, 0.01], [-0.13, 2.38, 0.04], [-0.04, 0.1, 2.27]]}, {"site": "Ba2", "mean": 2.44, "tensor": [[2.43, -0.08, -0.18], [-0.16, 2.41, -0.14], [-0.11, -0.12, 2.47]]}, {"site": "Ca", "mean": 1.61, "tensor": [[1.67, 0.04, 0.1], [0.05, 1.56, -0.01], [0.03, -0.1, 1.6]]}, {"site": "As1", "mean": -3.23, "tensor": [[-3.34, 0.23, -0.07], [0.14, -3.22, 0.04], [0.02, -0.07, -3.14]]}, {"site": "As2", "mean": -3.13, "tensor": [[-3.04, 0.21, 0.14], [0.28, -3.13, -0.22], [0.1, 0.02, -3.21]]}]}, "ground_state": {"method": "r²SCAN+rVV10", "program": "dft", "energy_above_hull_meV_per_atom": 4, "magnetic_order": "none"}, "notes_on_the_results": {"notes": ["Those differ slightly, which adds to the error of any difference between the runs, and can by itself fail a check.", "The field's first k-mesh was too coarse, so HSE06's response is from a finer one."]}, "run_times": {"this_property": ["HSE06 single point (20 atoms, 8 k-points): 66 s on 16 vCPUs (Intel Xeon).", "HSE06 DFPT permittivity and Born charges with their ground state (20 atoms, 8 k-points): 28 min on 32 vCPUs (Intel Xeon).", "r²SCAN DFPT permittivity and Born charges with their ground state (20 atoms, 8 k-points): 3.8 min on 16 vCPUs (Intel Xeon).", "r²SCAN DFPT permittivity and Born charges with their ground state (20 atoms, 24 k-points, further k-points of its own for the field's response): 51 s on 16 vCPUs (Intel Xeon).", "HSE06 DFPT permittivity and Born charges with their ground state (20 atoms, 30 k-points, further k-points of its own for the field's response): 7.8 min on 32 vCPUs (Intel Xeon).", "Together these used 21 vCPU-hours."]}}